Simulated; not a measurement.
{"formula": "C8H9I3O2Te", "space_group": "P-1", "property": "Bader charges", "method": {"name": "r²SCAN+rVV10, with Bader's analysis of the density", "program": "our DFT code", "known_error": "In our tests on over 100 crystals, our DFT code's and VASP's mean charges of an element differed by 0.01 e in the median, and by about 0.3 e at most, in perchlorates, where our DFT code's match a calculation with all the electrons."}, "notes": ["Sites are numbered by element in the order of the structure's list, and are given only where an element's atoms differ by 0.05 e or more.", "A Bader charge is not an oxidation state: in a salt it's usually smaller, and in an alloy it also counts how the atoms share the space.", "Our own script averages the atoms' charges, and gives any maximum of the density on a bond between two like atoms of a non-metal or metalloid to those atoms.", "The values leave out spin–orbit coupling."], "caution": "The crystal's structure or ground state is in some doubt; see the notes after the results.", "structure": {"cell": {"a": 8.926, "b": 9.082, "c": 10.117, "alpha": 75.44, "beta": 78.84, "gamma": 61.56}, "sites": [["C", "2i", 0.0597, 0.1004, 0.1204], ["C", "2i", 0.0321, 0.31, 0.9185], ["C", "2i", 0.0772, 0.0636, 0.654], ["C", "2i", 0.097, 0.8928, 0.3335], ["C", "2i", 0.1133, 0.859, 0.8682], ["C", "2i", 0.1442, 0.6912, 0.5416], ["C", "2i", 0.1639, 0.9774, 0.2214], ["C", "2i", 0.1785, 0.9409, 0.7549], ["H", "2i", -0.0267, 0.2664, 0.8615], ["H", "2i", -0.067, 0.4119, 0.9699], ["H", "2i", 0.0439, 0.7844, 0.6], ["H", "2i", 0.0946, 0.6148, 0.5138], ["H", "2i", 0.1326, 0.1248, 0.5673], ["H", "2i", 0.1167, 0.3556, 0.8488], ["H", "2i", 0.1959, 0.7666, 0.946], ["H", "2i", 0.2531, 0.6091, 0.6019], ["H", "2i", 0.3138, 0.9072, 0.7449], ["O", "2i", 0.138, 0.172, 1.016], ["O", "2i", 0.2083, 0.7735, 0.422], ["Te", "2i", 0.4209, 0.9295, 0.1931], ["I", "2i", 0.2828, 0.2957, 0.2771], ["I", "2i", 0.4412, 0.2074, 0.5501], ["I", "2i", 0.5242, 0.6111, 0.1235]], "relaxed_in": "r²SCAN+rVV10", "starting_structure": "a measured one from the Crystallography Open Database"}, "values": {"mean_charges_e": {"C": 0.2, "H": 0.06, "O": -1.18, "Te": 0.86, "I": -0.21}, "charges_of_unlike_sites_e": {"C1": 0.55, "C2": 0.43, "C3": -0.02, "C4": 0.59, "C5": -0.01, "C6": 0.44, "C7": -0.36, "C8": -0.02, "I1": -0.33, "I2": -0.03, "I3": -0.27}, "mean_basin_volumes_Å3": {"C": 10.1, "H": 6.8, "O": 14.3, "Te": 28.8, "I": 47.1}}, "ground_state": {"method": "r²SCAN+rVV10", "program": "our DFT code", "energy_above_hull_meV_per_atom": 213, "magnetic_order": "none"}, "notes_on_the_results": {"notes": ["The remaining notes are on the crystal's structure and ground state.", "The crystal's relaxation moved far from the starting structure.", "In our tests on crystals of molecules, so narrow a gap in r²SCAN+rVV10 was typically 25 to 40% narrower than HSE06's, which may itself be too narrow."]}, "run_times": {"this_property": ["Our DFT code, r²SCAN+rVV10 single point with Bader charges (46 atoms, 60 k-points): 33 s on 16 vCPUs (AMD EPYC)."]}}